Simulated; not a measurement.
{"formula": "CH5B9Br5Cs", "space_group": "P4/nmm", "property": "refractive index and optical absorption", "method": {"name": "r²SCAN+rVV10 by independent particles, moved to HSE06's gap, without excitons, local fields, phonons or spin–orbit coupling", "program": "dft", "known_error": "In our tests on 54 crystals with direct gaps over 1.2 eV, it missed the refractive index measured below the gap by 3% on average, while Abbe numbers were about a quarter too high, and absorption near the edge was often only half the measured."}, "notes": ["Local fields would lower the index and the absorption most for light polarised perpendicular to its layers. In our tests on four layered semiconductors, that index less the one within the layers was 0.2 to 0.6 too high, so a large birefringence may be half the real one, and a small one many times too small or of the wrong sign.", "The onsets rest on HSE06's gap, which is too narrow in such halides, and leave out excitons, which lower a real edge and so take back part of that error. In our tests on five, that gap lay from 1.5 eV under the measured edge of absorption to 0.3 above it.", "The remaining notes are on the crystal's structure and ground state.", "The gap in r²SCAN+rVV10 is typically 20 to 30% too narrow, by our tests."], "structure": {"origin_choice": 2, "cell": {"a": 8.376, "c": 10.393}, "sites": [["Cs", "2a", 0.75, 0.25, 0], ["B", "2c", 0.25, 0.25, 0.1943], ["B", "8i", 0.25, 0.0943, 0.4428], ["B", "8j", 0.1407, 0.1407, 0.2979], ["C", "2c", 0.25, 0.25, 0.5313], ["H", "2c", 0.25, 0.25, 0.6348], ["H", "8i", 0.25, 0.5356, 0.4875], ["Br", "2c", 0.25, 0.25, 0.0078], ["Br", "8j", 0.0134, 0.0134, 0.773]], "relaxed_in": "r²SCAN+rVV10", "starting_structure": "a measured one from the Crystallography Open Database"}, "values": {"refractive_index_at_long_wavelengths": 1.81, "electronic_permittivity": 3.27, "refractive_index_at_589_nm": 1.84, "refractive_index_at_589_nm_by_polarisation": {"across c": 1.84, "along c": 1.85}, "birefringence_at_long_wavelengths": 0.006, "birefringence_at_589_nm": 0.008, "abbe_number": 36, "onset_of_direct_absorption_at_1_per_μm_eV": 5.26, "onset_above_band_gap_eV": 0.74, "onset_of_direct_absorption_at_10_per_μm_eV": 5.47, "direct_absorption_at_589_nm_per_μm": 0, "efficiency_of_an_ideal_solar_cell_0.5_μm_thick_by_direct_absorption_percent": 0.0}, "ground_state": {"method": "r²SCAN+rVV10", "program": "dft", "energy_above_hull_meV_per_atom": 52, "magnetic_order": "none"}, "notes_on_the_results": {"notes": ["Every transition is moved up by 0.78 eV, which makes the least direct gap 4.64 eV, as in HSE06. The band gap in HSE06 is 4.51 eV, and without phonons nothing is absorbed between the two.", "The transition across r²SCAN+rVV10's least direct gap, at Γ, is weak: its Kane energy 2|p|²/m is 0.04 eV, as a mean over polarisations (0.06 across c and 0.00 along c). That is summed over the 2 transitions within about 0.03 eV of the lowest. The first transition at that point whose mean Kane energy is 1 eV or more lies 1.54 eV higher.", "Direct absorption that is under 1 per μm, but can still matter in a thick piece, begins at the least direct gap of 4.64 eV.", "The polarisations' onsets lie close together: their spread, from where one reaches 1 per μm to where all do, is 0.07 eV.", "Up to 12 eV, the mean ε₂, smoothed, has peaks of 1.7 at 6.1 eV, 1.6 at 6.9 eV, 5.2 at 8.9 eV and 5.5 at 10.6 eV."]}, "run_times": {"this_property": ["HSE06 single point with band energies (42 atoms, 8 k-points, bands at 3 k-points): 36 s on 16 vCPUs (AMD EPYC).", "r²SCAN+rVV10 single point with independent-particle optics, 2 runs (42 atoms, 36 k-points): 22 s (1 k-point for the optics, 79 empty bands) and 5.3 min (145 empty bands) on 16 vCPUs (AMD EPYC).", "Together these used 1.7 vCPU-hours."]}}